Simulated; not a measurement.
{"formula": "ThCu2Ge2", "space_group": "I4/mmm", "property": "optical response and colour of a metal", "method": {"name": "r²SCAN", "program": "dft", "known_error": "In our tests on 21 metals, its reflectance near 633 nm missed the measured one by 4 percentage points in the median, but by 19 to 28 in copper, TiN and AuAl₂, and in an earlier test by 38 in VN."}, "notes": ["The spectrum is that of independent particles, without local fields or spin–orbit coupling. The free electrons' damping isn't calculated, but taken as 0.1 eV. The transitions between bands are smeared by 0.1 eV, and their lifetimes, which would smooth peaks and dips, are left out.", "A reflectance is a flat surface's at normal incidence, and the colour is that of its mirror reflection in daylight. They and ε are means over polarisations. The film is free-standing and has that mean ε, and the sunlight is AM1.5G. The sphere is far smaller than the wavelength, and a value for a range is a mean over photon energy. The dip is the lowest clear local minimum from 390 to 750 nm, and its place is only rough.", "r²SCAN puts the filled d bands of Cu too high, so any transitions from them begin too low, in a true metal by some tenths of an eV.", "The lowest plasmon is taken as the first energy at which ε₁ rises through zero with an ε₂ under 2, or under 5 if that zero is sharp. The strongest peak of energy loss can lie far higher. Over 8 eV ε₁ often grazes zero, so the plasmon can be many eV wide, and another zero could have counted. Its energy hasn't been tested against measurement."], "caution": "The crystal's structure or ground state is in some doubt; see the notes after the results.", "structure": {"cell": {"a": 4.183, "c": 10.024}, "sites": [["Th", "2a", 0, 0, 0], ["Cu", "4d", 0, 0.5, 0.25], ["Ge", "4e", 0, 0, 0.3755]], "relaxed_in": "r²SCAN", "starting_structure": "a calculated one from the Materials Project"}, "values": {"unscreened_plasma_energy_of_free_electrons_eV": 3.74, "least_unscreened_plasma_energy_over_polarisations_eV": 3.42, "polarisation_of_plasmon_and_onset": "across c", "lowest_plasmon_eV": 15.77, "interband_onset_eV": null, "reflectance_percent": {"450 nm": 54, "550 nm": 54, "633 nm": 51, "650 nm": 51}, "permittivity_at_633_nm": {"ε1": 6.8, "ε2": 20}, "dip_in_reflectance": {"wavelength_nm": 660, "reflectance_percent": 51}, "interband_ε2": {"0.5 eV": 28, "0.75 eV": 27, "1 eV": 30, "1.25 eV": 28, "1.5 eV": 23, "2 eV": 20, "3 eV": 17, "5 eV": 9.9}, "colour_CIELAB": {"L*": 78, "a*": -1, "b*": 0, "C*": 1}, "sunlight_absorbed_by_an_opaque_piece_percent": 45, "daylight_through_a_10_nm_film_percent": 20, "width_of_hyperbolic_range_eV": 0.0, "absorption_of_a_small_sphere_in_water_um2_per_um3": {"400 to 700 nm": 12, "700 to 1350 nm": 5.1}, "mean_interband_ε2_from_800_to_2500_nm": 27}, "ground_state": {"method": "r²SCAN", "program": "dft", "energy_above_hull_meV_per_atom": 0, "magnetic_order": "none"}, "notes_on_the_results": {"notes": ["The free electrons' plasma energy is 3.74 eV (3.9 across c and 3.4 along c). The plasmon is given for light polarised across c, where the crystal conducts best. That polarisation's ε₁ first rises through zero at 0.87 eV, but with an ε₂ of 24 that is too damped to count as a plasmon. The lowest zero that is sharp, or has little loss, is the plasmon at 15.77 eV.", "Up to 8 eV, the mean ε₂ of the transitions between bands has a local peak of 11 at 6.0 eV. For light polarised across c, the ε₂ of the transitions between bands is already over 1 at 0.3 eV, the lowest energy that is looked at, so no onset is given. A clear window, in which it stays under 1 just above the plasmon, is looked for only where the plasmon lies under 5 eV.", "At 633 nm, by axis, ε is 12 + 19i across c and −3.8 + 23i along c. Depending on the polarisation, it reflects 47% across c and 59% along c, a contrast of 11 points by the unrounded values.", "The absorption of a small sphere of it in water has no strong, clear peak between 0.5 and 5 eV, but rises to 48 μm² per μm³ by 5 eV. The sphere's plasmon needs ε₁ near −3.5 and a small ε₂.", "From 1.34 eV to 3.17 eV, ε₁ is negative for one polarisation and positive for another, and that is the widest of several such stretches. But to count as hyperbolic it has to be larger in size than ε₂ in both, and no such range is 0.05 eV wide. Within that stretch it comes nearest at 1.60 eV, where ε is 9.1 + 18i across c and −6.6 + 30i along c.", "The remaining notes are on the crystal's structure and ground state.", "Learned potentials relaxed some other structures of this formula and put them higher, and DFT didn't calculate them, so one may still be lower."]}, "run_times": {"this_property": ["r²SCAN single point with independent-particle optics (5 atoms, 864 k-points, 39 empty bands): 6.5 min on 4 vCPUs (AMD EPYC)."]}}